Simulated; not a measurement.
{"formula": "CaMgSe2", "space_group": "R-3m", "property": "self-trapping of a carrier as a small polaron", "of": {"carrier": "hole"}, "method": {"name": "r²SCAN supercell at one k-point, searched from several distortions in PBEsol, with the carrier's self-interaction avoided by taking its energy from an orbital of the distorted, neutral cell and its forces from a run with a twentieth of it, and corrected for the cell's size", "program": "VASP 6.6.1, with our DFT code for the permittivities, and pydefect 0.10.1 for the correction", "known_error": "In 34 cases in oxides and halides, of which only three were free holes, it agreed with measurement on whether a carrier traps itself."}, "notes": ["A starting distortion around a single atom was calculated for Se, and for no other element.", "The remaining notes are on the crystal's structure and ground state.", "The gap in r²SCAN is typically 20 to 30% too narrow, by our tests."], "values": {"trapping_energy_eV": 0.0}, "structure": {"cell": {"a": 4.034, "c": 19.771}, "sites": [["Ca", "3a", 0, 0, 0], ["Mg", "3b", 0, 0, 0.5], ["Se", "6c", 0, 0, 0.2433]], "relaxed_in": "r²SCAN", "starting_structure": "a calculated one from the Alexandria database"}, "ground_state": {"method": "r²SCAN", "program": "our DFT code", "energy_above_hull_meV_per_atom": 27, "magnetic_order": "none"}, "notes_on_the_results": {"notes": ["The supercell has 48 atoms, and its images lie 10.7 Å apart. In that cell, at one mean-value k-point, away from Γ, VASP relaxed three starting distortions with PBEsol, and then with r²SCAN the two lowest that stayed localised and the likeliest that didn't. In r²SCAN, at that k-point, the undistorted cell's highest filled orbital is 96% on Se, counting only what lies within spheres about the atoms.", "No self-trapped hole was found. Held on a pair of Se that were 3.81 Å apart, it costs 0.28 eV more than a free hole at the valence-band top, and is on the verge of spreading out. So the trapping energy is given as 0. A large polaron, wider than the cell, isn't ruled out."]}, "run_times": {"this_property": ["Our DFT code, r²SCAN single point (4 atoms, 108 k-points): 3 s on 4 vCPUs (Intel Xeon).", "Our DFT code, r²SCAN DFPT Γ-point phonons, permittivity and Born charges with their ground state (4 atoms, 108 k-points, further k-points of its own for the field's response): 26 s on 4 vCPUs (AMD EPYC).", "pydefect, finite-size charge corrections, 5 runs: 3 to 4 s each on 4 vCPUs (AMD EPYC), summing to 16 s."]}}